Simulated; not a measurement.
{"formula": "TiTaMoGa", "space_group": "P4mm", "property": "plasma frequency and Fermi velocity", "method": {"name": "r²SCAN", "program": "The DFT code and BoltzTraP2 26.3.1", "known_error": "In our tests on 28 metals, its plasma frequencies missed the measured ones by 13% in the median and were mostly too high, most of all in the magnets Fe and FeSn, at 1.7 and 2.6 times the measured."}, "notes": ["BoltzTraP2 interpolated the bands from 288 irreducible k-points. The sums over the Fermi surface are at 300 K, without spin–orbit coupling. The plasma frequency is Drude's, unscreened. All electrons are taken to have one mean free path λ, which isn't calculated. Correlations that make electrons heavier are left out."], "structure": {"cell": {"a": 3.279, "c": 5.996}, "sites": [["Ti", "1a", 0, 0, 0], ["Ta", "1a", 0, 0, 0.4885], ["Mo", "1b", 0.5, 0.5, 0.2441], ["Ga", "1b", 0.5, 0.5, 0.7513]], "relaxed_in": "r²SCAN", "starting_structure": "a calculated one from the Alexandria database"}, "values": {"plasma_frequency_eV": 3.05, "rms_fermi_velocity_1e5_m_per_s": 4.02, "resistivity_times_mean_free_path_1e-16_ohm_m2": 22.5, "lowest_plasma_frequency_eV": 2.96, "highest_plasma_frequency_eV": 3.23, "resistivity_times_mean_free_path_along_best_axis_1e-16_ohm_m2": 19.8, "resistivity_times_mean_free_path_along_worst_axis_1e-16_ohm_m2": 24.1}, "ground_state": {"method": "r²SCAN", "program": "dft", "energy_above_hull_meV_per_atom": 36, "magnetic_order": "none"}, "notes_on_the_results": {"notes": ["The plasma frequency is 2.96 eV in the ab plane and 3.23 along c, with a root mean square of 3.05. On their own k-mesh, these sums have 0.35 states per eV and atom at the Fermi level.", "The resistivity times λ is 24.1 × 10⁻¹⁶ Ω m² in the ab plane and 19.8 along c, with a harmonic mean of 22.5."]}, "run_times": {"this_property": ["r²SCAN single point with band energies, 3 runs (4 atoms, 648 k-points): from 14 s (bands at 126 k-points) to 27 s (bands at 320 k-points) on 4 vCPUs (Intel Xeon), summing to 59 s.", "BoltzTraP2, band interpolation and Boltzmann transport, 2 runs (4 atoms, 5 bands): 4 s (126 irreducible k-points) and 4 s (288 irreducible k-points) on 4 vCPUs (Intel Xeon).", "Together these used 4.5 vCPU-minutes."]}}